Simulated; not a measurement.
{"formula": "HfCrZn4", "space_group": "F-43m", "property": "magnetic ground state among collinear orders", "method": {"name": "r²SCAN", "program": "dft", "known_error": "On metals of V to Ni other than oxides and halides in our tests, it told rightly whether a magnet has a net moment or is an antiferromagnet in 82 of 96, made strong magnets' net moments 14% too large on average, and gave moments to 13 of 22 that have no magnetic order. Its competing phases and elements may have used any of our builds. Put on one zero, their energies agreed within 0.13 meV per atom in nine of ten, but about one magnetic run in fifty ended in another state."}, "notes": ["The moments are spins alone, and a site's is that within a sphere whose radius is about 0.4 of its atom's shortest bond.", "The values with spin–orbit coupling rest on a further run, with no atom moved and the spins started along c. All the others leave it out.", "r²SCAN puts the magnetic metals Cr, Fe and Co too low in energy beside many of their compounds, so one that has been made can seem unstable, most of all where that element is among its competing phases.", "r²SCAN can give a metal moments that are too large, or that the real one lacks, and can choose the wrong order."], "caution": "Some of these results are doubtful; see the notes after them.", "structure": {"cell": {"a": 7.096}, "sites": [["Hf", "4a", 0, 0, 0], ["Cr", "4c", 0.25, 0.25, 0.25], ["Zn", "16e", 0.6246, 0.6246, 0.6246]], "relaxed_in": "r²SCAN", "starting_structure": "a calculated one from the Alexandria database"}, "values": {"magnetic_order": "ferromagnetic", "kind_of_order_is_decided_in_this_method": true, "net_moment_μB_per_formula_unit": 2.0, "magnetisation_T": 0.26, "site_moments_μB": {"Hf": -0.45, "Cr": 3.12, "Zn": -0.07}, "spin_polarisation_at_fermi_level_percent": -99, "whole_band_gap_of_the_insulating_spin_eV": 0.37, "with_spin_orbit": {"sizes_of_spin_moments_μB": {"Hf": 0.45, "Cr": 3.12}, "net_spin_moment_μB_per_formula_unit": 2.02}, "without_it_on_the_same_k_points": {"sizes_of_spin_moments_μB": {"Hf": 0.46, "Cr": 3.12}, "net_spin_moment_μB_per_formula_unit": 2.01}, "list_of_orders": [{"order": "parallel spins", "energy_meV_per_magnetic_atom": 0}, {"order": "spins opposed in 1/4 of the Cr–Cr pairs at 5.02 Å and half at 7.10 Å", "energy_meV_per_magnetic_atom": 63}, {"order": "spins opposed in half of the Cr–Cr pairs at 5.02 Å and all at 7.10 Å", "energy_meV_per_magnetic_atom": 85}, {"order": "spins opposed in 2/3 of the Cr–Cr pairs at 5.02 Å and 1/3 at 7.10 Å", "energy_meV_per_magnetic_atom": 174}]}, "ground_state": {"method": "r²SCAN", "program": "dft", "energy_above_hull_meV_per_atom": 70}, "notes_on_the_results": {"notes": ["By their coarse meshes of k-points, the list's energies can be several meV off.", "The polarisation is averaged over about 0.1 eV, and is negative since it favours the minority spin.", "The opposed moments on Hf are too small to count in the order's name, and over 0.5 μB they would make it ferrimagnetic.", "This is the lowest state found from six collinear starts. The list's distances and energies, per Cr, are from rougher runs with fewer k-points, on the structure relaxed from parallel spins. With the two compared states relaxed and with the full k-points, the best other state of short period (spins opposed in half of the pairs at 5.02 Å and all at 7.10 Å) lies 78 meV per Cr higher. An order that turns over less often, as with two layers up and two down, or unevenly, as with one spin in four, lies closer to parallel spins, at +52 meV per Cr with the full k-points, but isn't counted as the best other state. The list leaves out further states, from +176 up.", "It is a half-metal, with its gap in the majority spin."]}}